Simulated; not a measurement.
{"formula": "Li2Pb9(P4O13)2(P2O7)2", "space_group": "P-1", "property": "refractive index and optical absorption", "method": {"name": "r²SCAN by independent particles, moved to HSE06's gap, without excitons, local fields, phonons or spin–orbit coupling", "program": "dft", "known_error": "In our tests on 54 crystals with direct gaps over 1.2 eV, it missed the refractive index measured below the gap by 3% on average, while Abbe numbers were about a quarter too high, and absorption near the edge was often only half the measured."}, "notes": ["If p, d or f levels of Pb form a band edge, spin–orbit coupling mixes them, which can brighten a weak or forbidden transition, though not one that parity forbids, and can shrink the spread between polarisations.", "The onsets share the error of HSE06's gap. In our tests on 56 compounds of Tl, Pb or Bi, HSE06 without spin–orbit coupling missed the measured gap by 0.5 eV on average, and was usually too wide.", "Coordinates of k are in the reciprocal axes of the conventional cell.", "The remaining notes are on the crystal's structure and ground state.", "The gap in r²SCAN is typically 20 to 30% too narrow, by our tests.", "With spin–orbit coupling a gap in r²SCAN is usually too narrow, so it needn't be nearer the real one than the gap without."], "caution": "Some of these results are doubtful; see the notes after them.", "values": {"refractive_index_at_long_wavelengths": 1.82, "electronic_permittivity": 3.32, "refractive_index_at_589_nm": 1.85, "refractive_index_at_589_nm_by_polarisation": {"at 43° from c": 1.84, "at 24° from a": 1.85, "at 48° from b": 1.86}, "birefringence_at_long_wavelengths": 0.016, "birefringence_at_589_nm": 0.018, "abbe_number": 41, "onset_of_direct_absorption_at_1_per_μm_eV": 5.45, "onset_above_band_gap_eV": 0.17, "onset_of_direct_absorption_at_10_per_μm_eV": 6.1, "direct_absorption_at_589_nm_per_μm": 0, "efficiency_of_an_ideal_solar_cell_0.5_μm_thick_by_direct_absorption_percent": 0.0}, "structure": {"cell": {"a": 7.367, "b": 7.736, "c": 15.548, "alpha": 80.48, "beta": 85.95, "gamma": 79.95}, "sites": [["Li", "2i", -0.0053, 0.4811, 0.3101], ["Pb", "1a", 0, 0, 0], ["Pb", "2i", 0.1617, 0.9745, 0.2498], ["Pb", "2i", 0.2381, 0.6399, 0.4955], ["Pb", "2i", 0.3896, 0.3077, 0.0073], ["Pb", "2i", 0.4164, 0.6817, 0.751], ["P", "2i", 0.0348, 0.6045, 0.878], ["P", "2i", 0.1847, 0.0387, 0.5903], ["P", "2i", 0.2044, 0.6365, 0.1497], ["P", "2i", 0.2753, 0.2652, 0.4257], ["P", "2i", 0.3242, 0.042, 0.8411], ["P", "2i", 0.3894, 0.265, 0.6746], ["O", "2i", 0.0005, 0.1453, 0.6102], ["O", "2i", 0.0377, 0.659, 0.7801], ["O", "2i", 0.0398, 0.5845, 0.1], ["O", "2i", 0.0913, 0.3906, 0.4274], ["O", "2i", 0.1015, 0.2626, 0.0752], ["O", "2i", 0.1381, 0.6485, 0.2432], ["O", "2i", 0.1508, 0.9847, 0.8176], ["O", "2i", 0.204, 0.842, 0.6146], ["O", "2i", 0.2267, 0.5654, 0.9149], ["O", "2i", 0.2361, 0.8179, 0.1016], ["O", "2i", 0.2461, 0.0801, 0.4906], ["O", "2i", 0.2597, 0.4313, 0.6433], ["O", "2i", 0.3094, 0.088, 0.9329], ["O", "2i", 0.3275, 0.205, 0.3382], ["O", "2i", 0.3403, 0.0954, 0.6414], ["O", "2i", 0.3503, 0.2261, 0.7781], ["O", "2i", 0.3706, 0.4921, 0.1381], ["O", "2i", 0.4082, 0.7401, 0.3426], ["O", "2i", 0.4232, 0.3402, 0.4641], ["O", "2i", 0.5039, 0.0938, 0.1742]], "relaxed_in": "r²SCAN", "starting_structure": "a measured one from the Crystallography Open Database"}, "ground_state": {"method": "r²SCAN", "program": "dft", "energy_above_hull_meV_per_atom": 3, "magnetic_order": "none"}, "notes_on_the_results": {"notes": ["Every transition is moved up by 0.86 eV, which makes the least direct gap 5.31 eV, as in HSE06. The band gap in HSE06 is 5.28 eV, and without phonons nothing is absorbed between the two.", "The transition across r²SCAN's least direct gap, at the zone-boundary point k = (0.5, 0.5, 0.5), is weak: its Kane energy 2|p|²/m is 0.05 eV, as a mean over polarisations. The first transition at that point whose mean Kane energy is 1 eV or more lies 1.09 eV higher.", "Some polarisation reaches 1 per μm at 5.42 eV, and at 5.65 eV all of them do, a spread of 0.22 eV. The first polarisation lies at 14° from a and the last at 40° from c, 85° apart.", "Up to 12 eV, the mean ε₂, smoothed by 0.1 eV, has a peak of 4.6 at 8.2 eV.", "Spin–orbit coupling, which is left out, narrows the least direct gap by 0.38 eV, and may move the onsets by as much.", "The remaining notes are on the crystal's structure and ground state.", "The ground state's band edges weren't searched for again with spin–orbit coupling, so its gap with that may be too wide."]}, "run_times": {"this_property": ["HSE06 single point with band energies (63 atoms, 9 k-points, bands at 7 k-points): 31 s on 32 vCPUs (AMD EPYC).", "r²SCAN single point with independent-particle optics (63 atoms, 24 k-points, 12-point k-mesh for the optics, 401 bands, k·p interpolation between the k-points): 1.7 min on 16 vCPUs (Intel Xeon).", "r²SCAN single point with independent-particle optics (63 atoms, 24 k-points, 1 k-point for the optics, 107 empty bands): 55 s on 16 vCPUs (Intel Xeon).", "Together these used 59 vCPU-minutes."]}}